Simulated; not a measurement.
{"formula": "Ca2ZrO4", "space_group": "Pbam", "property": "barrier to an ion's migration", "of": {"ion": "O", "charge": -2, "mechanism": "vacancy", "path": "the easiest"}, "method": {"name": "r²SCAN in a supercell, on paths from nudged elastic bands in the learned potential PET-MAD", "program": "The DFT code, with UPET 0.3.1 and ASE 3.30 for the paths", "known_error": "For doubly charged ions in crystals without moments we have compared only four barriers with measurements, which plain r²SCAN missed by 0.1 to 0.3 eV, three of them too low."}, "notes": ["The barrier is the least energy, above the lowest form of one isolated vacancy, at which the hops that were found join into an endless path. The energy to make the vacancy, its binding to other defects, and zero-point motion are left out.", "The supercell has 56 atoms and repeats every 8.7 Å, with the crystal's lattice held. The vacancy is made by removing O²⁻, against a uniform background charge, so no polaron goes with it.", "The potential's own values come from structures that the learned potential PET-MAD relaxed and DFT didn't. The potential was trained on r²SCAN, and has no notion of charge.", "The limiting hop is that of DFT's path, and needn't be the one that sets the potential's own barrier.", "Within one search, any second potential only recalculates the energies, with no atom moved, and its figures aren't given here.", "An element's sites are numbered in the order in which the structure lists them.", "Fixed settings of the search for hops, unless a run says otherwise: BFGS relaxes the defect's forms to 0.015 eV/Å or for 150 steps, whichever comes first. A band starts with 5 to 9 images between its ends, and has springs of 1 eV/Å² and the improved tangent. FIRE moves it to 0.3 eV/Å or for 25 steps, and then, with its top image climbing and looser limits for the others, to 0.04 eV/Å or for 80 steps. A band that passes a resting place is split there. A top image that hasn't settled is then moved on its own, by BFGS. A hop is given up if its ends relax to other places, if over 0.12 eV/Å is left on its top image, or if an atom jumps over 2.2 Å between images. In a larger cell BFGS relaxes each form and saddle to 0.01 eV/Å or for 110 steps, with a saddle kept from moving along its band. Any band still running 120 minutes into the search is stopped, and so is any relaxation at 180 minutes.", "Fixed settings of DFT's correction of a hop: it takes up to 10 quasi-Newton steps, which start from the potential's force constants and move no atom over 0.2 Å. They end once the next is predicted to change the energy by under 0.02 eV, or 0.06 after the last that is allowed, and that change is added. A saddle whose first forces reach 0.15 eV/Å (rms) is also tested by a step off it.", "The remaining notes are on the crystal's structure and ground state.", "The gap in r²SCAN is typically 20 to 30% too narrow, by our tests."], "caution": "Some of these results are doubtful; see the notes after them.", "values": {"barrier_eV": 1.0, "path_crosses_the_crystal": "along c", "hops_calculated_in_DFT": [{"between": "O1 and O2", "length_Å": 2.91, "saddle_above_the_lowest_form_eV": 1.0}, {"between": "O2 and O2", "length_Å": 3.06, "direction": "in the ab plane", "saddle_above_the_lowest_form_eV": 1.01}, {"between": "O1 and O1", "length_Å": 3.29, "direction": "along c", "saddle_above_the_lowest_form_eV": 1.16}, {"between": "O1 and O2", "length_Å": 3.15, "saddle_above_the_lowest_form_eV": 1.28}, {"between": "O1 and O2", "length_Å": 3.06, "saddle_above_the_lowest_form_eV": 1.33}], "energy_above_the_lowest_form_eV": {"O1": 0.0, "O2": 0.17}, "neighbours_of_the_moving_ion": {"at_the_limiting_saddle": "1 Zr at 1.95 Å and 1 Ca at 2.13 Å", "nearest_other_atom_there": "Ca at 2.67 Å", "nearest_Zr_there_had_they_not_moved": "1.70 Å", "nearest_Zr_when_it_is_on_its_lattice_site": "1 at 2.07 Å"}, "by_the_learned_potential_alone": {"barrier_without_size_correction_eV": null, "energies_along_the_limiting_hop_without_size_correction_eV": [0.0, 0.6, 1.46, 1.8, 1.51, 0.76, 0.3], "limiting_hop_bows_by_Å": 0.5}}, "structure": {"cell": {"a": 5.716, "b": 9.854, "c": 3.289}, "sites": [["Ca", "4g", 0.0667, 0.3197, 0], ["Zr", "2b", 0, 0, 0.5], ["O", "4g", 0.2293, 0.0439, 0], ["O", "4h", 0.1389, 0.8055, 0.5]], "relaxed_in": "r²SCAN", "starting_structure": "a calculated one from the Open Quantum Materials Database"}, "ground_state": {"method": "r²SCAN", "program": "dft", "energy_above_hull_meV_per_atom": 0, "magnetic_order": "none"}, "notes_on_the_results": {"notes": ["As the potential relaxes it in this supercell, without DFT, the vacancy is lowest at O1. It is 0.30 eV higher at O2.", "The barrier isn't corrected for the strain between the defect and its periodic copies, which is often worth 0.1 eV. The potential's correction, from a cell of 224 atoms (15.1 Å), wasn't applied, since the potential is too far from r²SCAN here. By a sum over point charges, the charge's interaction with its copies makes the barrier too high by about 0.5 eV divided by the static permittivity, which wasn't calculated.", "On the potential's vacancy and saddle, r²SCAN found forces of 0.92 eV/Å (rms). Relaxing them in r²SCAN moved atoms by up to 0.30 Å. That took 4 steps for the vacancy and 1 step for the saddle.", "Joining hops into one network in all three directions takes 1.28 eV, by a calculation that rests partly on structures which only the potential relaxed.", "The potential's own barrier has no value, since the top of a hop that may decide the barrier changes from 1.77 to 0.95 eV between supercells of 56 and 224 atoms. Taken as they stand, its energies give 1.77 eV in this supercell.", "The search follows a limited number of forms and hops, and can miss a lower path. Of 11 candidate hops, 9 were followed to a saddle.", "The remaining notes are on the crystal's structure and ground state.", "Learned potentials relaxed some other structures of this formula and put them higher, and DFT didn't calculate them, so one may still be lower."]}, "run_times": {"this_property": ["The learned potential PET-MAD, relaxations and nudged elastic bands for a vacancy's hops (55 atoms, at least 9 paths, minima and saddles relaxed again with 223 atoms): 12 min on 16 vCPUs (AMD EPYC).", "The learned potential PET-MAD, finite-difference Hessian to precondition DFT's steps, 7 runs (55 atoms): 46 to 53 s each on 4 vCPUs (AMD EPYC), summing to 5.7 min.", "r²SCAN single point, 36 runs (55 atoms, 1 k-point, charged cell): 10 to 30 s each on 4 vCPUs (AMD EPYC), summing to 8.1 min.", "Together these used 4.0 vCPU-hours."]}}